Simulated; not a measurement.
{"formula": "ZrCu5", "space_group": "P6/mmm", "property": "plasma frequency and Fermi velocity", "method": {"name": "r²SCAN", "program": "The DFT code and BoltzTraP2 26.3.1", "known_error": "In our tests on 28 metals, its plasma frequencies missed the measured ones by 13% in the median and were mostly too high, most of all in the magnets Fe and FeSn, at 1.7 and 2.6 times the measured."}, "notes": ["BoltzTraP2 interpolated the bands from 216 irreducible k-points. The sums over the Fermi surface are at 300 K, without spin–orbit coupling. The plasma frequency is Drude's, unscreened. All electrons are taken to have one mean free path λ, which isn't calculated. Correlations that make electrons heavier are left out."], "caution": "The crystal's structure or ground state is in some doubt; see the notes after the results.", "values": {"plasma_frequency_eV": 4.66, "rms_fermi_velocity_1e5_m_per_s": 3.45, "resistivity_times_mean_free_path_1e-16_ohm_m2": 8.64, "lowest_plasma_frequency_eV": 4.31, "highest_plasma_frequency_eV": 5.27, "resistivity_times_mean_free_path_along_best_axis_1e-16_ohm_m2": 7.01, "resistivity_times_mean_free_path_along_worst_axis_1e-16_ohm_m2": 9.78}, "structure": {"cell": {"a": 4.818, "c": 4.063}, "sites": [["Zr", "1a", 0, 0, 0], ["Cu", "2c", "1/3", "2/3", 0], ["Cu", "3g", 0.5, 0, 0.5]], "relaxed_in": "r²SCAN", "starting_structure": "a calculated one from the Alexandria database"}, "ground_state": {"method": "r²SCAN", "program": "dft", "energy_above_hull_meV_per_atom": 77, "magnetic_order": "none"}, "notes_on_the_results": {"notes": ["The plasma frequency is 4.31 eV in the ab plane and 5.27 along c, with a root mean square of 4.66. On their own k-mesh, these sums have 0.95 states per eV and atom at the Fermi level.", "The resistivity times λ is 9.78 × 10⁻¹⁶ Ω m² in the ab plane and 7.01 along c, with a harmonic mean of 8.64.", "The remaining notes are on the crystal's structure and ground state.", "Another structure of this formula, a measured one (COD 1524372) in space group F-43m, lies 76 meV per atom below the crystal."]}, "run_times": {"this_property": ["r²SCAN single point with band energies, 3 runs (6 atoms, 640 k-points): from 6 s (bands at 216 k-points) to 24 s (bands at 320 k-points) on 4 vCPUs, summing to 52 s.", "BoltzTraP2, band interpolation and Boltzmann transport, 2 runs (6 atoms, 6 bands): 6 s (98 irreducible k-points) and 9 s (216 irreducible k-points) on 4 vCPUs (AMD EPYC).", "Together these used 4.5 vCPU-minutes."]}}